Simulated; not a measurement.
{"property": "binding of a point defect to a dislocation", "host": "GaSb", "host_structure": "zinc-blende", "dislocation": "30° Shockley partial", "burgers_vector": "1/6⟨112⟩, 2.50 Å long", "line": "⟨110⟩", "glide_plane": "{111}", "core": "Ga core", "form": "glide set, with its core atoms paired along the line", "defect": "Ni in place of Ga", "series": ["Substitutes for Ga, and its vacancy, at the 30° Shockley partial (Ga core) in GaSb, by defect", "Ni in place of Ga at the dislocations of GaSb, by dislocation"], "definition": "The defect's energy in the perfect crystal less that at its best place found at the core, each over the same cell without it, so that a positive value means attraction. The defect is defined by the atoms added and removed, and may take any shape. The main value has the Fermi level at the middle of each method's own gap, and on each side the charge that HSE06 makes stable there, among those found. The cores' own bands keep their filling.", "cell": "A periodic cell of 576 atoms, 17.3 Å long along the line, has two straight dislocations of opposite sign, joined by a ribbon of intrinsic stacking fault. Each lies 21 Å from the nearest other, and the cell was strained to cancel its mean stress, except along the line. The two cores are chemically unlike, and can carry opposite charges, which shifts each one's electrostatic potential. One dislocation takes the defect.", "method": "Plane-wave PAW DFT in our DFT code, at 0 K, with no vibrations or spin–orbit coupling. Every run has a cutoff of 330 eV (the middle of its fade, and below the program's default for many elements), with our DFT code's larger frozen core for Sb, and Gaussian smearing of 0.01 eV. r²SCAN relaxed the structures, at its own lattice. The values in HSE06 and a dielectric-dependent r²SCAN hybrid (6.4% exact exchange, which is 1/ε∞ in r²SCAN) are single points on those. Each supercell's energy follows our DFT code's search for lower electronic states, magnetic ones included. The exceptions are these runs, which lacked the memory for it, and began from r²SCAN's moments, or had no spin where it had none: HSE06 in the perfect crystal, at the charge 0. Of those, each open shell was also run with its total moment 2 μB higher, and where possible lower, and takes the lowest energy. The reference is a perfect supercell of 576 atoms with the same length along the line. Forces are under 0.02 eV/Å, at the k-point (¼, ¼, ¼). Charged cells have Kumagai and Oba's correction, with r²SCAN's static permittivity (a mean of 16.8), and the two cells are aligned by the potential at the atoms farthest from the cores. A charge counts only where our own test finds its carriers bound to the defect, and not spread through the cell or along a core. A carrier that only a hybrid's own relaxation would trap is missed.", "search": "At the core the learned potential PET-OMat made 62 relaxations, from unlike sites and from random leaps. At each charge of the main search another learned potential relaxed 42 starts. DFT relaxed 17 structures: the lowest of those and some sites picked for their strain or bonding, and at other charges its own lowest and some with a bond opened. The perfect crystal was searched likewise, with 7 in DFT.", "known_errors": "This kind of calculation missed its small check against measurements. In Si, r²SCAN binds neutral O 44% and neutral B 90% more strongly than measured, and neutral Au 53% more weakly, though measurements average over sites. A weaker check of sites, mostly against images of nitride alloys, passed with 9 of 10: in eight cases in GaN, AlN and diamond (four from one experiment) r²SCAN puts the solute on the observed side of the core, as its size alone would, and in GaN it picks the dislocation that gathers more Al, but not the one that gathers more Mg. Binding energies in other hosts, and the charge levels, are unchecked. In 15 repeats, a cell with 1.8 times the atoms changed r²SCAN's binding by 0.025 eV (3%) on average, and by up to 0.08 eV (20%) for a charged dopant in GaAs. In 5, a longer line changed it by 0.016 eV (1%) on average. In 29 random cases, two searches from different seeds, one twice as wide and neither with exchanges of atoms, gave main values within 0.05 eV in 25. For a vacancy and an interstitial in SiC they differed by 0.6 and 0.7 eV (19 and 66%). In 6 cases the energy at some charge differed by over 0.1 eV, so the other charges and the levels are less sure. On 67 bindings in 14 semiconductors, r²SCAN in VASP differed by 0.024 eV (2%) on average, and at most by 0.18 eV (43%), for Cu in InP. That leaves out five in which VASP ended in another spin state, and those in which it gave no value. In 58 tests of r²SCAN, PBEsol and RPBE on small cells, these settings gave forces within 0.5% of those at 600 eV with the default cores.", "doubts": ["A charged defect's binding here includes the electrostatic potential of a charged line, which depends on the distance to the other core, and in a real crystal on its screening.", "Some of these results are doubtful; see the notes after them."], "charge": {"at_the_core": -1, "in_the_perfect_crystal": -1}, "binding_energy_eV": {"r²SCAN": 0.11, "HSE06": 0.17, "dielectric-dependent r²SCAN hybrid": 0.12}, "agreement": "All find attraction. They span 0.06 eV, or 45% of their mean size.", "by_charge": {"+1": {"r²SCAN at the core": "4 Sb at 2.53–2.56 Å, 2.0 μB, but not stable while the clean core is neutral, so the core itself may hold these carriers", "r²SCAN in the perfect crystal": "2 Ga + 3 Sb at 2.43–2.53 Å, 0.0 μB, and metastable, as freeing carriers to a band gains 1.77 eV"}, "0": {"r²SCAN at the core": "1 Ga + 3 Sb at 2.43–2.54 Å, 1.0 μB", "r²SCAN in the perfect crystal": "4 Sb at 2.50–2.51 Å, 3.0 μB", "binding_eV": {"r²SCAN": 0.27}}, "−1": {"r²SCAN at the core": "4 Sb at 2.53–2.58 Å, 2.0 μB", "r²SCAN in the perfect crystal": "4 Sb at 2.51–2.52 Å, 2.0 μB", "binding_eV": {"r²SCAN": 0.11, "HSE06": 0.17}}, "−2": {"r²SCAN at the core": "4 Sb at 2.50–2.54 Å, 1.0 μB, but not stable while the clean core is neutral, so the core itself may hold these carriers", "r²SCAN in the perfect crystal": "4 Sb at 2.47–2.50 Å, 1.0 μB, and metastable, as freeing carriers to a band gains 0.07 eV"}}, "charge_levels": {"about": "Transitions between the charges that count, in eV above the perfect crystal's valence edge, so with no shallow, hydrogen-like ones. HSE06 has only the charges that r²SCAN makes stable, or nearly so, in or near its gap, at the core or in the crystal. The core's are given only within the window in which the clean core stays neutral, as judged by the clean array's bands and by opening a bond to trap two carriers.", "r²SCAN": {"crystal's_gap": 0.42, "in_the_perfect_crystal": {"0/−1": 0.09}, "window": [0.09, 0.36], "at_the_core": {"0/−1": 0.24}, "binding_eV_with_the_Fermi_level_at_the_window's_ends": [0.27, 0.11]}, "HSE06": {"crystal's_gap": 0.78, "in_the_perfect_crystal": {"−1/−2": 0.57}, "window": [0.1, 0.69], "at_the_core": {"0/−1": 0.37}, "binding_eV_with_the_Fermi_level_at_the_window's_ends": [0.44, 0.05]}}, "by_place": {"about": "r²SCAN's binding at each unlike place that it relaxed, with the charge 0 there and in the perfect crystal. It leaves out 1 where the defect didn't hold that charge or the other dislocation changed, which may be lower.", "columns": ["x from the core's middle (Å)", "y", "the clean site's volume (% over the crystal's)", "nearest atoms", "binding (eV)"], "rows": [[0.3, 0.5, -4.7, "1 Ga + 3 Sb at 2.43–2.54 Å, with 1 μB, for 3 in the crystal", 0.27], [-0.1, 0.5, -5.2, "1 Ga + 3 Sb at 2.44–2.53 Å, with 1 μB, for 3 in the crystal", 0.26], [1.9, -3.1, 5.0, "4 Sb at 2.51–2.56 Å, with 1 μB, for 3 in the crystal", 0.19], [-1.1, 3.9, -0.8, "4 Sb at 2.48–2.51 Å, with 1 μB, for 3 in the crystal", 0.15], [2.0, -3.2, 5.0, "4 Sb at 2.49–2.53 Å, with 1 μB, for 3 in the crystal", -0.36]]}, "structures_in_r²SCAN": {"about": "Of the main states. Atoms are given in Å from the guest, with z along the line, and at the core y normal to {111}. The crystal's nearest neighbours are 2.66 Å apart. A Löwdin charge depends on its basis, and suits only a comparison of the two places.", "clean_core": {"period_ang": 8.67, "in_8.67_ang_of_line": {"rings_of_3_4_5_or_7_atoms": {"5": 3}, "atoms_without_their_four_usual_neighbours": {"Ga bonded to 1 Ga and 3 Sb": 2}}, "shortest_and_longest_bonds_ang": {"Ga–Sb": [2.61, 2.76], "Ga–Ga": [2.51, 2.51]}, "least_and_greatest_bond_angle_deg": [87, 130]}, "at_the_core": {"ang_from_the_core's_middle": 3.7, "side": "away from the extra half-plane (stretched)", "clean_site's_Voronoi_volume_percent_over_the_crystal's": 5.0, "clean_site's_neighbours": {"Sb": 4}, "electron's_potential_energy_at_the_clean_site_over_the_far_atoms'_eV": 0.03, "nearest_atoms": "4 Sb at 2.53–2.58 Å", "ang_off_its_site": 0.1, "host_atoms_that_moved_over_0.3_bonds": 0, "Lowdin_charge_e": 0.62, "moment_added_to_the_cell_muB": 2.0, "guest's_Hirshfeld_moment_muB": 1.04, "charge_correction_eV": 0.04, "atoms": ["Ni 0.00 0.00 0.00", "Sb 1.36 -0.83 1.97", "Sb 1.25 -0.90 -2.04", "Sb 0.31 2.49 0.51", "Sb -2.37 -0.81 -0.60", "Ga -3.77 -0.04 1.50", "Ga 1.58 3.48 -1.63", "Ga 0.18 -0.04 4.23", "Ga 1.32 -3.51 1.99", "Ga -2.50 -3.48 -0.45", "Ga 0.14 -0.08 -4.33", "Ga 3.82 -0.10 -2.09", "Ga 1.31 -3.55 -2.30", "Ga -1.81 3.69 1.69", "Ga 3.91 -0.08 2.23", "Sb -2.41 -0.83 3.78", "Ga 1.74 3.45 2.55", "Sb 0.51 2.56 -3.91", "Ga -3.80 -0.02 -2.77"]}, "in_the_perfect_crystal": {"nearest_atoms": "4 Sb at 2.51–2.52 Å", "ang_off_its_site": 0.1, "host_atoms_that_moved_over_0.3_bonds": 0, "Lowdin_charge_e": 0.64, "moment_added_to_the_cell_muB": 2.0, "guest's_Hirshfeld_moment_muB": 1.07, "charge_correction_eV": 0.04, "atoms": ["Ni 0.00 0.00 0.00", "Sb 1.19 -0.84 2.04", "Sb -2.39 -0.77 -0.14", "Sb -0.07 2.51 -0.14", "Sb 1.09 -0.77 -2.13", "Ga 0.00 0.00 4.24", "Ga -3.74 0.02 2.02", "Ga -1.26 3.53 2.02", "Ga 1.23 -3.48 2.12", "Ga 3.69 0.00 2.12", "Ga -2.53 -3.43 -0.09", "Ga 2.39 3.52 -0.09", "Ga 3.63 0.01 -2.23", "Ga 1.20 -3.43 -2.24", "Ga -0.02 0.02 -4.39", "Ga -1.28 3.56 -2.23", "Ga -3.78 0.02 -2.23"]}}, "notes_on_the_results": {"doubts": ["Our DFT code warned of gap_may_close in HSE06 and the dielectric-dependent r²SCAN hybrid."]}, "run_times": ["r²SCAN relaxation of the host alone in the dipole's cell, with a search for lower electronic states, in our DFT code (576 atoms): 65 s on one H100.", "a search of a defect's sites and shapes, with the learned potential PET-OMat, 2 runs (576 atoms): 168 to 227 s each on 16 vCPUs (AMD EPYC).", "r²SCAN relaxation of the defect in the dipole's cell, with a search for lower electronic states, in our DFT code, 17 runs (576 atoms): 132 to 189 s each on one H100.", "relaxations with a learned potential, and not DFT, 8 runs (576 atoms): 4 to 11 s each on one shared H100.", "r²SCAN relaxation of the host after the guest has left, in the dipole's cell, with a search for lower electronic states, in our DFT code, 2 runs (576 atoms): 63 to 84 s each on one H100.", "HSE06 single point of the defect in the dipole's cell, with a search for lower electronic states, in our DFT code, 3 runs (576 atoms): 373 to 604 s each on one H100.", "HSE06 single point of the host alone in the dipole's cell, with a search for lower electronic states, in our DFT code (576 atoms): 136 s on one H100.", "r²SCAN relaxation of carriers that the clean core traps, in the dipole's cell, with a search for lower electronic states, in our DFT code, 2 runs (576 atoms): 66 to 72 s each on one H100.", "HSE06 single point of carriers that the clean core traps, in the dipole's cell, with a search for lower electronic states, in our DFT code (576 atoms): 133 s on one H100.", "dielectric-dependent r²SCAN hybrid single point of the defect in the dipole's cell, with a search for lower electronic states, in our DFT code (576 atoms): 510 s on one H100.", "dielectric-dependent r²SCAN hybrid single point of the host alone in the dipole's cell, with a search for lower electronic states, in our DFT code (576 atoms): 178 s on one H100.", "r²SCAN relaxation of the host alone in the perfect supercell, with a search for lower electronic states, in our DFT code (576 atoms): 57 s on one H100.", "r²SCAN relaxation of the defect in the perfect supercell, with a search for lower electronic states, in our DFT code, 7 runs (576 atoms): 122 to 318 s each on one H100.", "HSE06 single point of the defect in the perfect supercell, with a search for lower electronic states, in our DFT code, which lacked memory, which ended unfinished: 4,868 s on 32 vCPUs (AMD EPYC).", "HSE06 single point of the defect in the perfect supercell, with no search for lower electronic states, in our DFT code (576 atoms): 213 s on one H100.", "HSE06 single point of the defect in the perfect supercell, at another total spin and with no search for lower electronic states, in our DFT code, 2 runs (576 atoms): 249 to 317 s each on one H100.", "HSE06 single point of the host alone in the perfect supercell, with a search for lower electronic states, in our DFT code (576 atoms): 136 s on one H100.", "HSE06 single point of the defect in the perfect supercell, with a search for lower electronic states, in our DFT code, 2 runs (576 atoms): 386 to 465 s each on one H100.", "dielectric-dependent r²SCAN hybrid single point of the defect in the perfect supercell, with a search for lower electronic states, in our DFT code (576 atoms): 424 s on one H100.", "dielectric-dependent r²SCAN hybrid single point of the host alone in the perfect supercell, with a search for lower electronic states, in our DFT code (576 atoms): 161 s on one H100."]}